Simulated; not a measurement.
{"formula": "Y2Pd3AuSn4", "space_group": "P-4m2", "property": "electric field gradients and quadrupole couplings", "method": {"name": "r²SCAN", "program": "our DFT code", "known_error": "These runs use's own PAW data, which differ from the ground state's."}, "notes": ["The gradients are for atoms at rest. Vzz is the tensor's principal value of largest size. A coupling is the size of eQVzz/h, for the isotope's tabulated quadrupole moment Q (Stone, IAEA, INDC(NDS)-0833, 2021). A site's number counts its element's sites in the structure's order.", "Spin–orbit coupling is left out, which can move the gradients at and beside Au and Sn. In our tests it moved some heavy elements' by next to nothing, and Bi's in Bi₂Se₃ by over half."], "caution": "Some of these results are doubtful; see the notes after them.", "structure": {"cell": {"a": 4.441, "c": 11.116}, "sites": [["Y", "2g", 0, 0.5, 0.239], ["Pd", "1a", 0, 0, 0], ["Pd", "2g", 0, 0.5, 0.6333], ["Au", "1b", 0.5, 0.5, 0], ["Sn", "1c", 0.5, 0.5, 0.5], ["Sn", "1d", 0, 0, 0.5], ["Sn", "2g", 0, 0.5, 0.863]], "relaxed_in": "r²SCAN", "starting_structure": "a guess, made by putting other elements into a known structure and scaling its cell"}, "values": {"sites": {"Y": {"Vzz_1e21_V_per_m2": 2.91, "asymmetry": 0.26}, "Pd1": {"Vzz_1e21_V_per_m2": -0.62, "asymmetry": 0.0, "isotope": "105Pd", "quadrupole_coupling_size_MHz": 9.96, "highest_NQR_line_MHz": 2.99}, "Pd2": {"Vzz_1e21_V_per_m2": -1.17, "asymmetry": 0.19, "isotope": "105Pd", "quadrupole_coupling_size_MHz": 18.7, "highest_NQR_line_MHz": 5.58}, "Au": {"Vzz_1e21_V_per_m2": -3.94, "asymmetry": 0.0, "Vzz_axis": "along c", "isotope": "197Au", "quadrupole_coupling_size_MHz": 52.2, "highest_NQR_line_MHz": 26.1}, "Sn1": {"Vzz_1e21_V_per_m2": -10.2, "asymmetry": 0.0}, "Sn2": {"Vzz_1e21_V_per_m2": -10.2, "asymmetry": 0.0}, "Sn3": {"Vzz_1e21_V_per_m2": 2.27, "asymmetry": 0.74}}}, "ground_state": {"method": "r²SCAN", "program": "our DFT code", "energy_above_hull_meV_per_atom": 103, "magnetic_order": "none"}, "notes_on_the_results": {"notes": ["At Au, a coarser mesh of k-points changes the gradient by 7%.", "By Löwdin's projections in our DFT code, Au's d orbitals hold 9.63 electrons, and dxy + dx²−y² − (dxz + dyz)/2 − dz² is +0.02, with z along the axis of Vzz. These counts move charge from anions to cations, so they compare only between sites with like neighbours, and to about 0.03 electron. A positive imbalance makes Vzz more positive, but uneven p orbitals, which aren't counted, often outweigh it.", "The gradient at Pd1 and Pd2 is what is left of large parts that cancel. In our repeats of gradients over 0.3 × 10²¹ V/m² that passed our other checks, our DFT code's and VASP's sizes differed by over a quarter at 3 of 36 sites of Pd.", "The gradient at Au is less sure than the known error says. Those of linear gold(I) were 11 to 38% too small, and those of square-planar gold(III) up to 1.9 mm/s off, most of all where the measured one is near zero.", "At Y, Pd1, Pd2, Sn1, Sn2 and Sn3, a coarser mesh of k-points may change the gradient by up to a quarter, or by 0.04 × 10²¹ V/m² where it is small."]}, "run_times": {"this_property": ["Our DFT code, r²SCAN single point with electric field gradients (10 atoms, 1,690 k-points): 2.9 min on 4 vCPUs (Intel Xeon).", "Our DFT code, r²SCAN single point with electric field gradients on a coarser k-mesh as a check (10 atoms, 784 k-points): 75 s on 4 vCPUs (Intel Xeon).", "Our DFT code, r²SCAN single point (10 atoms, 384 k-points): 43 s on 4 vCPUs (AMD EPYC).", "Together these used 19 vCPU-minutes."]}}